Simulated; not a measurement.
{"formula": "CuTaS3", "space_group": "Pnma", "property": "quasiparticle band gap", "method": {"name": "G₀W₀ from r²SCAN with the DFT code's correction for the incomplete basis, without phonons or spin–orbit coupling, but for the values that name the coupling", "program": "The DFT code, with the basis correction from", "known_error": "In our tests on 40 compounds of Cu, G₀W₀ from r²SCAN with the basis correction and the self-energy's diagonal alone missed 26 measured band gaps by 0.3 eV on average (by 14% in the median) and by 0.8 at worst, and was too wide in 6 and too narrow in 20. It lay from 0.19 eV below to 0.78 eV above the 14 measured optical gaps, which excitons can lower, and differed from them by 7% in the median. Spin–orbit coupling was included in those tests."}, "notes": ["For the gap with spin–orbit coupling, each band edge is moved as the coupling moves it in r²SCAN.", "Coordinates of k are in the reciprocal axes of the conventional cell."], "caution": "Some of these results are doubtful; see the notes after them.", "structure": {"cell": {"a": 9.555, "b": 3.509, "c": 11.871}, "sites": [["Cu", "4c", 0.2289, 0.25, 0.2138], ["Ta", "4c", 0.3937, 0.25, 0.8679], ["S", "4c", 0.2765, 0.25, 0.4011], ["S", "4c", 0.4196, 0.25, 0.0985], ["S", "4c", 0.4164, 0.25, 0.6765]], "relaxed_in": "r²SCAN", "starting_structure": "a measured one from the Crystallography Open Database"}, "values": {"band_gap_eV": 1.17, "gap_type": "indirect, but nearly direct", "valence_top_at": "near k = (0, 0.06, 0)", "conduction_bottom_at": "Γ", "least_direct_gap_eV": 1.19, "least_direct_gap_at": "Γ", "numerical_error_eV": 0.25, "quasiparticle_weight_at_valence_top": null, "quasiparticle_weight_at_conduction_bottom": 0.73, "gap_between_the_same_states_in_r²SCAN_eV": null, "gap_between_the_same_states_with_bare_exchange_eV": null, "band_gap_with_spin_orbit_eV": 1.17, "least_direct_gap_with_spin_orbit_eV": 1.19}, "measured": ["Measured: band gap 1.24 eV (photoluminescence).", "Measured: optical gap 1.0 eV (roughly, at an unstated temperature, by diffuse reflectance, on a powder)."], "ground_state": {"method": "r²SCAN", "program": "dft", "energy_above_hull_meV_per_atom": 0, "band_gap_eV": 0.62, "band_gap_with_spin_orbit_eV": 0.61, "magnetic_order": "none"}, "notes_on_the_results": {"notes": ["At their nearest, the two edges' k-points lie 0.11 Å⁻¹ apart.", "Other k-points, in another valley or along a flat band, lie so near an edge in energy that whether the gap is direct is too close to tell. Taken at face value, the conduction band is 0.01 eV higher at the zone-boundary point k = (0, 0, 0.5) than at Γ.", "On 32 k-points, with the screening and the empty bands cut off at 100 eV, G₀W₀'s gap is an unconverged 0.93 eV at the final edges' k-points. Extrapolating the mesh, from 20 and 32 points, changes that by +0.01 eV. The DFT code's own correction for the incomplete basis, taken from two further runs on that finer mesh, one without it and one with it and with the program's own choice of bands and screening cutoff, changes it by +0.22 eV. An edge lies between the mesh's points, where the correction is interpolated. The numerical error is about ±0.25 eV, mostly from the basis. The basis's share of that error isn't measured for this crystal, but is taken as 40% of the correction, and at least 0.25 eV.", "The correction brings another state to the valence top, which lies between the mesh's points, so its weight Z and the gaps between the same states aren't given.", "The compact d levels of Cu converge very slowly with the basis in GW, so where they form a band edge, the gap rests on the DFT code's correction for that basis, and may be off by a few tenths of an eV.", "Spin–orbit coupling changes r²SCAN's gap by under 0.02 eV.", "As is usual, this G₀W₀ takes only the self-energy's diagonal, and linearises the quasiparticle equation. The weights Z are from the runs without the basis correction.", "The DFT code gives the quasiparticle levels and their correction for the basis, and our own scripts extrapolate them in k-points and interpolate them onto a denser mesh of k-points."]}, "run_times": {"this_property": ["G₀W₀@r²SCAN quasiparticle energies with their ground state (20 atoms, 20 k-points, 1,004 bands, 100 eV screening cutoff): 54 s on 16 vCPUs (AMD EPYC).", "G₀W₀@r²SCAN quasiparticle energies with their ground state (20 atoms, 32 k-points, 1,004 bands, 100 eV screening cutoff): 82 s on 60 vCPUs (Intel Xeon).", "r²SCAN single point with band energies, 2 runs (20 atoms, 56 k-points): 31 s (bands at 15 k-points) and 31 s (bands at 5 k-points) on 4 vCPUs (Intel Xeon).", "G₀W₀@r²SCAN quasiparticle energies without the basis correction, with their ground state (20 atoms, 32 k-points, 1,004 bands, 100 eV screening cutoff): 4.1 min on 4 vCPUs (Intel Xeon).", "G₀W₀@r²SCAN quasiparticle energies with the basis correction, with their ground state (20 atoms, 32 k-points, 603 bands, 100 eV screening cutoff): 3.9 min on 4 vCPUs (Intel Xeon).", "r²SCAN+SOC single point with band energies (20 atoms, 48 k-points, with a search for the band edges over many further k-points): 28 s on 16 vCPUs (AMD EPYC).", "Together these used 2.3 vCPU-hours."]}}